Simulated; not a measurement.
{"formula": "AgCuSe", "space_group": "Cm", "property": "Bader charges", "method": {"name": "r²SCAN, with Bader's analysis of the density", "program": "our DFT code", "known_error": "In our tests on over 100 crystals, our DFT code's and VASP's mean charges of an element differed by 0.01 e in the median, and by about 0.3 e at most, in perchlorates, where our DFT code's match a calculation with all the electrons."}, "notes": ["A Bader charge is not an oxidation state: in a salt it's usually smaller, and in an alloy it also counts how the atoms share the space.", "Our own script averages the atoms' charges, and gives any maximum of the density on a bond between two like atoms of a non-metal or metalloid to those atoms.", "The remaining notes are on the crystal's structure and ground state.", "r²SCAN puts Cu's and Ag's filled d levels too high, so such a compound's gap is typically 0.6 to 1.1 eV too narrow, and can close."], "values": {"mean_charges_e": {"Ag": 0.28, "Cu": 0.31, "Se": -0.59}, "mean_basin_volumes_Å3": {"Ag": 21.0, "Cu": 14.6, "Se": 25.4}}, "structure": {"cell": {"a": 8.463, "b": 4.22, "c": 6.868, "beta": 95.75}, "sites": [["Ag", "2a", 0, 0, 0], ["Ag", "2a", 0.4371, 0, 0.6713], ["Cu", "2a", 0.2141, 0, 0.3463], ["Cu", "2a", 0.5085, 0, 0.2653], ["Se", "2a", 0.3111, 0, 0.0079], ["Se", "2a", 0.7041, 0, 0.5185]], "relaxed_in": "r²SCAN", "starting_structure": "a calculated one from the Alexandria database"}, "ground_state": {"method": "r²SCAN", "program": "our DFT code", "energy_above_hull_meV_per_atom": 49, "magnetic_order": "none"}, "notes_on_the_results": {"notes": ["The remaining notes are on the crystal's structure and ground state.", "Another structure of this formula, one from Alexandria in space group C2/m, lies 41 meV per atom below the crystal."]}, "run_times": {"this_property": ["Our DFT code, r²SCAN single point with Bader charges (6 atoms, 360 k-points): 67 s on 4 vCPUs (Intel Xeon)."]}}